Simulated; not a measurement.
{"material": "amorphous SiO₂/largely crystalline HfO₂ with an oxide layer of 75% Sn and 25% Ca", "family": "dipole layers between amorphous silica and largely crystalline hafnia", "design": {"dopant": "Ca", "codopant": "Sn", "share": 75}, "added_cations_1e14_per_cm2": {"Ca": 1.81, "Sn": 5.44}, "method": "Learned potentials made this structure. NEP89 quenched the two films, and PET-MAD relaxed them, and then, with every mass set to 25 u, melted the middle of the stack at 5000 K, held it at 3200 K for 4.5 ps, cooled it to 1400 K in 9 ps and then to 100 K, and relaxed it. r²SCAN at 500 eV (PAW, Γ point, dipole correction) then relaxed it for up to 12 steps, towards 0.12 eV/Å. Atoms tagged 0 stayed where the potentials put them, and those tagged 2 moved as one body. The undoped stacks' and crystalline oxides' values were calculated beforehand in the DFT code, with the same PAW files. A threshold shift is the vacuum step of a blank, which is the same stack with a layer of HfO₂, less this stack's.", "check_against_measurements": "This method missed its check: for six elements, differences between mean shifts were 0.32 V off, where 0.25 was allowed and predicting no change gives 0.44. That supports a large change's direction, and not its size. The other quantities are unchecked. No measured shift was compared for Ca. No measured shift was compared for Sn.", "limits": "There is no silicon channel, gate metal or fixed charge, and the layer was put at the interface by hand. The potentials have no explicit long-range electrostatics. PET-MAD's energies favour large dipoles more than r²SCAN's do, so it probably exaggerates differences between layers. The slab's free faces can set its gap. The melt's height is fixed by an assumed volume for each oxide, which the added thickness mostly repeats.", "note": "This is one small glass. Its step scatters from glass to glass by 0.6 to 1.2 V, depending on the layer, so only the mean of many is a prediction. A state's shares are as the DFT code divides it among the atoms, and another division would give other shares.", "zero_of_the_shifts": "The blank only adds HfO₂ to HfO₂, which should shift nothing, yet its vacuum step lies 0.26 ± 0.05 V from that of the stack with no layer, for an unknown cause. So the zero of these shifts is unsure by about that much, and those from the blank were mostly more negative than the measured ones. This layer's mean shift is negative from the blank and positive from the stack with no layer, so the calculation doesn't show which way it moves a threshold.", "threshold_shift_of_all_cells_V": {"mean": -0.205, "standard_error": 0.081, "cells": 120, "mean_from_the_stack_with_no_layer": 0.043}, "r2SCAN": {"vacuum_step_hafnia_less_silica_eV": 0.789, "slab_gap_eV": 1.922, "highest_filled_state_shares": {"Si": 0.0, "O": 0.96, "Hf": 0.04, "Sn": 0.0, "Ca": 0.0}, "lowest_empty_state_shares": {"Si": 0.07, "O": 0.61, "Hf": 0.02, "Sn": 0.29, "Ca": 0.0}, "threshold_shift_V": -2.395, "largest_force_left_eV_per_angstrom": 0.08, "dopants": {"Ca": {"effective_coordination_number": 5.0, "oxygen_bond_angstrom": 2.323, "share_of_its_oxygens_on_Si": 0.4, "share_of_its_oxygens_on_Hf": 0.6}, "Sn": {"effective_coordination_number": 4.78, "oxygen_bond_angstrom": 2.015, "share_of_its_oxygens_on_Si": 0.4, "share_of_its_oxygens_on_Hf": 0.56}}, "Si_O_Si_bridges": 39, "oxygens_on_one_Si": 17, "O_O_bonds": 0}, "structure_from_the_learned_potentials": {"cell_angstrom": [10.5, 10.5, 29.0], "elements": "Si Si O O Si O O Si O Si Si Si O O O O Si Si O O O O Si O O O O O Si O Si O O O O O Si O Si O Si O O O O O O O O O Si O Si Si Si Si O Si O O O O O Si Si O O O O O O Si O Hf O Hf O O O O O O O O O Hf O Hf Hf O O O O O O Hf Hf O Hf Hf O O O O O O Hf Hf O Hf Hf Hf O O Hf O Hf O O Hf O Hf O O Hf Hf O Hf O O O O O O Hf O O O O Hf O Hf O O O O O O O O Sn Ca Sn Sn O O O Ca Sn Sn O O O Sn O O", "tags": "0110000100011010001011010101101001010110101110000001011100011110110101012221211111212112122112121111211222211121222122222222121122211122112211111111111111111111111111", "positions_angstrom": [[4.136, 7.156, 6.224], [9.548, 2.267, 14.355], [7.655, 2.921, 11.046], [8.192, 3.64, 8.543], [0.783, 10.255, 5.876], [3.46, 0.611, 8.909], [5.888, 6.121, 8.443], [0.609, 7.294, 12.922], [10.328, 5.417, 7.821], [1.398, 2.364, 6.37], [1.23, 7.497, 5.796], [6.61, 5.518, 13.683], [7.141, 9.028, 13.809], [1.045, 3.868, 5.946], [2.547, 3.868, 10.369], [9.166, 0.664, 8.742], [3.33, 0.616, 7.301], [4.938, 7.411, 8.84], [4.78, 3.625, 20.366], [4.761, 0.127, 6.762], [6.485, 4.0, 13.147], [0.729, 5.767, 13.487], [5.347, 4.935, 7.421], [2.976, 0.976, 11.48], [4.253, 4.158, 8.33], [5.933, 1.508, 12.626], [7.31, 9.97, 6.978], [1.448, 6.646, 9.715], [8.836, 6.937, 10.693], [4.71, 5.647, 6.105], [8.643, 3.758, 10.087], [0.608, 2.029, 7.751], [0.932, 1.259, 5.241], [0.981, 0.82, 10.036], [3.703, 7.352, 7.783], [5.666, 6.422, 12.746], [5.804, 9.42, 7.046], [5.177, 3.409, 10.828], [5.159, 5.673, 16.434], [8.168, 1.87, 6.596], [10.417, 1.61, 9.138], [9.794, 10.191, 6.473], [0.301, 1.32, 14.906], [10.162, 3.305, 13.252], [0.079, 8.291, 14.087], [0.265, 6.257, 5.352], [1.03, 7.616, 7.425], [5.348, 8.243, 5.978], [2.071, 10.156, 6.895], [5.714, 8.797, 8.55], [7.937, 3.423, 6.969], [10.056, 2.896, 10.103], [8.584, 0.428, 7.22], [2.491, 0.204, 10.157], [3.988, 3.801, 9.87], [2.486, 7.573, 10.572], [6.418, 3.913, 6.792], [10.377, 4.962, 6.259], [2.784, 7.264, 5.368], [2.342, 9.118, 10.133], [7.411, 7.684, 10.885], [8.747, 5.284, 10.609], [1.508, 3.353, 16.023], [0.256, 6.779, 8.59], [6.32, 2.913, 11.955], [4.122, 7.217, 10.27], [2.973, 2.084, 6.672], [9.43, 7.414, 9.242], [0.846, 8.879, 5.025], [5.653, 1.858, 18.336], [8.918, 4.305, 6.014], [1.825, 1.971, 15.263], [3.566, 0.247, 23.911], [10.186, 7.244, 22.447], [6.052, 1.995, 22.147], [8.79, 5.096, 19.835], [6.05, 5.494, 22.154], [2.104, 7.776, 19.591], [2.449, 0.694, 16.047], [10.396, 6.643, 20.076], [3.615, 5.65, 18.942], [4.218, 9.668, 17.762], [0.8, 8.993, 22.155], [7.358, 6.56, 20.029], [0.798, 5.495, 22.16], [8.621, 0.042, 17.589], [7.218, 3.835, 19.921], [2.273, 1.995, 23.539], [2.705, 4.096, 17.499], [8.814, 3.743, 23.916], [8.775, 2.0, 21.951], [6.924, 0.585, 16.293], [2.204, 3.554, 19.502], [3.528, 2.002, 21.955], [3.399, 2.229, 17.72], [10.185, 3.744, 22.444], [0.918, 9.585, 19.262], [9.289, 9.63, 15.752], [1.706, 5.555, 20.034], [6.903, 1.741, 19.804], [6.05, 8.994, 22.152], [2.611, 2.108, 13.835], [9.707, 6.568, 15.824], [3.526, 8.992, 21.958], [3.564, 3.744, 23.913], [8.772, 5.494, 21.959], [2.272, 5.493, 23.544], [0.911, 9.674, 15.581], [1.304, 8.339, 17.114], [3.647, 7.822, 18.28], [2.272, 8.993, 23.542], [4.655, 0.805, 16.896], [8.814, 0.247, 23.906], [8.813, 7.244, 23.917], [7.521, 8.993, 23.54], [7.291, 10.113, 19.107], [10.189, 0.245, 22.438], [6.373, 3.743, 23.965], [3.523, 5.494, 21.957], [7.523, 1.995, 23.536], [3.563, 7.244, 23.912], [4.938, 0.245, 22.441], [6.375, 0.246, 23.965], [1.123, 3.743, 23.971], [3.688, 1.902, 19.765], [7.521, 5.493, 23.542], [5.232, 7.574, 19.507], [5.625, 5.328, 19.611], [1.126, 0.245, 23.965], [1.123, 7.246, 23.975], [6.373, 7.245, 23.968], [10.199, 0.103, 20.362], [5.116, 0.62, 20.408], [10.374, 3.988, 20.377], [4.935, 3.744, 22.44], [8.775, 8.99, 21.957], [8.551, 1.758, 18.601], [6.061, 5.364, 17.741], [0.801, 1.996, 22.152], [4.936, 7.242, 22.441], [0.188, 0.216, 17.656], [8.361, 7.974, 15.242], [2.218, 0.523, 19.596], [7.298, 8.108, 16.872], [8.175, 6.062, 13.727], [2.048, 7.463, 12.121], [4.844, 0.451, 14.805], [9.92, 7.367, 11.79], [9.322, 8.572, 18.476], [2.172, 9.632, 14.004], [6.782, 0.53, 14.299], [1.421, 2.829, 11.939], [9.775, 4.988, 14.545], [10.354, 6.926, 17.778], [1.266, 5.518, 17.995], [4.293, 7.024, 16.579], [8.488, 1.266, 13.715], [0.272, 2.048, 19.347], [7.179, 8.161, 18.92], [6.104, 8.244, 12.251], [6.22, 5.765, 15.211], [9.011, 3.372, 15.445], [8.987, 5.526, 17.99], [3.552, 0.273, 13.279], [4.157, 4.44, 16.205], [4.683, 9.501, 12.135]]}, "structure_after_r2SCAN": {"cell_angstrom": [10.5, 10.5, 29.0], "elements": "Si Si O O Si O O Si O Si Si Si O O O O Si Si O O O O Si O O O O O Si O Si O O O O O Si O Si O Si O O O O O O O O O Si O Si Si Si Si O Si O O O O O Si Si O O O O O O Si O Hf O Hf O O O O O O O O O Hf O Hf Hf O O O O O O Hf Hf O Hf Hf O O O O O O Hf Hf O Hf Hf Hf O O Hf O Hf O O Hf O Hf O O Hf Hf O Hf O O O O O O Hf O O O O Hf O Hf O O O O O O O O Sn Ca Sn Sn O O O Ca Sn Sn O O O Sn O O", "tags": "0110000100011010001011010101101001010110101110000001011100011110110101012221211111212112122112121111211222211121222122222222121122211122112211111111111111111111111111", "positions_angstrom": [[4.136, 7.156, 6.224], [9.589, 1.972, 14.305], [7.729, 2.775, 10.993], [8.192, 3.64, 8.543], [0.783, 10.255, 5.876], [3.46, 0.611, 8.909], [5.888, 6.121, 8.443], [0.609, 7.068, 12.875], [10.328, 5.417, 7.821], [1.398, 2.364, 6.37], [1.23, 7.497, 5.796], [6.643, 5.215, 13.599], [7.158, 8.744, 13.759], [1.045, 3.868, 5.946], [2.605, 3.715, 10.358], [9.166, 0.664, 8.742], [3.33, 0.616, 7.301], [4.938, 7.411, 8.84], [4.861, 3.159, 20.266], [4.761, 0.127, 6.762], [6.461, 3.701, 13.077], [0.708, 5.5, 13.334], [5.347, 4.935, 7.421], [3.007, 0.789, 11.499], [4.253, 4.158, 8.33], [6.065, 1.198, 12.483], [7.31, 9.97, 6.978], [1.459, 6.579, 9.675], [8.82, 6.862, 10.668], [4.71, 5.647, 6.105], [8.675, 3.693, 10.079], [0.608, 2.029, 7.751], [0.932, 1.259, 5.241], [1.003, 0.762, 10.009], [3.703, 7.352, 7.783], [5.709, 6.122, 12.644], [5.804, 9.42, 7.046], [5.238, 3.129, 10.714], [5.214, 5.252, 16.351], [8.168, 1.87, 6.596], [10.441, 1.585, 9.145], [9.794, 10.191, 6.473], [0.31, 1.022, 14.888], [10.224, 3.013, 13.211], [0.071, 7.985, 14.085], [0.265, 6.257, 5.352], [1.03, 7.616, 7.425], [5.348, 8.243, 5.978], [2.071, 10.156, 6.895], [5.714, 8.797, 8.55], [7.937, 3.423, 6.969], [10.109, 2.886, 10.072], [8.584, 0.428, 7.22], [2.497, 0.12, 10.144], [4.036, 3.642, 9.836], [2.487, 7.498, 10.553], [6.418, 3.913, 6.792], [10.377, 4.962, 6.259], [2.784, 7.264, 5.368], [2.328, 9.034, 10.074], [7.388, 7.59, 10.849], [8.73, 5.217, 10.584], [1.538, 3.024, 16.007], [0.256, 6.779, 8.59], [6.377, 2.636, 11.867], [4.124, 7.162, 10.252], [2.973, 2.084, 6.672], [9.421, 7.392, 9.23], [0.846, 8.879, 5.025], [5.727, 1.411, 18.266], [8.918, 4.305, 6.014], [1.834, 1.637, 15.264], [3.609, -0.225, 23.818], [10.228, 6.773, 22.354], [6.095, 1.523, 22.054], [8.859, 4.629, 19.742], [6.092, 5.022, 22.061], [2.179, 7.353, 19.503], [2.467, 0.341, 15.999], [10.467, 6.199, 19.997], [3.705, 5.223, 18.877], [4.266, 9.265, 17.642], [0.843, 8.521, 22.062], [7.448, 6.114, 19.927], [0.841, 5.024, 22.067], [8.652, -0.338, 17.546], [7.279, 3.4, 19.825], [2.316, 1.524, 23.446], [2.802, 3.71, 17.458], [8.857, 3.272, 23.822], [8.818, 1.528, 21.858], [6.967, 0.242, 16.203], [2.274, 3.14, 19.443], [3.571, 1.53, 21.862], [3.481, 1.838, 17.646], [10.228, 3.273, 22.351], [0.974, 9.138, 19.2], [9.303, 9.324, 15.692], [1.791, 5.118, 19.994], [6.944, 1.316, 19.768], [6.093, 8.522, 22.059], [2.633, 1.809, 13.846], [9.732, 6.233, 15.761], [3.569, 8.521, 21.865], [3.606, 3.272, 23.82], [8.815, 5.022, 21.866], [2.314, 5.022, 23.451], [0.921, 9.336, 15.608], [1.333, 7.932, 17.045], [3.738, 7.419, 18.218], [2.314, 8.521, 23.449], [4.733, 0.42, 16.818], [8.857, -0.225, 23.812], [8.856, 6.773, 23.824], [7.564, 8.521, 23.447], [7.344, 9.698, 19.05], [10.232, -0.227, 22.345], [6.416, 3.272, 23.872], [3.566, 5.022, 21.864], [7.565, 1.524, 23.442], [3.606, 6.772, 23.819], [4.981, -0.227, 22.348], [6.418, -0.225, 23.872], [1.166, 3.271, 23.878], [3.742, 1.456, 19.694], [7.563, 5.021, 23.449], [5.33, 7.147, 19.411], [5.71, 4.878, 19.523], [1.168, -0.226, 23.872], [1.166, 6.775, 23.882], [6.415, 6.773, 23.874], [10.238, -0.347, 20.258], [5.154, 0.16, 20.313], [10.426, 3.527, 20.286], [4.978, 3.272, 22.347], [8.818, 8.519, 21.864], [8.606, 1.353, 18.553], [6.129, 4.917, 17.641], [0.844, 1.525, 22.059], [4.978, 6.771, 22.348], [0.236, -0.205, 17.568], [8.401, 7.67, 15.185], [2.261, 0.086, 19.502], [7.344, 7.773, 16.811], [8.206, 5.747, 13.616], [2.046, 7.306, 12.082], [4.899, 0.203, 14.703], [9.925, 7.25, 11.749], [9.38, 8.142, 18.404], [2.146, 9.308, 13.97], [6.839, 0.254, 14.214], [1.572, 2.74, 12.031], [9.797, 4.702, 14.47], [10.42, 6.49, 17.735], [1.363, 5.122, 17.941], [4.332, 6.591, 16.517], [8.543, 0.978, 13.631], [0.35, 1.607, 19.269], [7.278, 7.748, 18.876], [6.061, 7.98, 12.252], [6.257, 5.445, 15.121], [9.014, 3.09, 15.354], [9.084, 5.061, 17.891], [3.511, -0.033, 13.288], [4.219, 4.021, 16.086], [4.628, 9.216, 12.126]]}, "run_times": ["melt and quench of 2 cells with the learned potential PET-MAD, 64 runs (166 atoms): 2,030 to 5,473 s each on 4 vCPUs (AMD EPYC, Intel Xeon).", "r²SCAN relaxation, 126 runs (166 atoms): 122 to 878 s each on 16 vCPUs (AMD EPYC, Intel Xeon).", "HSE06 single point, 4 runs (166 atoms): 543 to 712 s each on 16 vCPUs (AMD EPYC, Intel Xeon)."]}